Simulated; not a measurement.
{"formula": "Na2HgSnCl6", "space_group": "R3", "property": "effective masses", "method": {"name": "r²SCAN+rVV10 without spin–orbit coupling or phonons, as the bare bands' conductivity masses, averaged over each edge's carriers at 300 K", "program": "The DFT code and BoltzTraP2 26.3.1", "known_error": "In our tests against HSE06 with spin–orbit coupling, r²SCAN's mean masses were 8% off for the electrons of 12 semiconductors and 13% off for the holes of nine, which were mostly too light."}, "notes": ["A carrier's mass is the harmonic mean over directions.", "The distance to the next band is the least at one k-point, among the states within 0.1 eV of the edge.", "Spin–orbit coupling on its heavy atoms can change the masses markedly.", "Coordinates of k are in the reciprocal axes of the conventional cell.", "The remaining notes are on the crystal's structure and ground state.", "The gap of a halide in r²SCAN+rVV10 is typically 25 to 35% too narrow, by our tests."], "values": {"electron_mass_mₑ": 0.94, "electron_masses_by_direction_mₑ": {"in the ab plane": 0.96, "along c": 0.89}, "electron_density_of_states_mass_mₑ": 2.0, "effective_density_of_conduction_states_at_300_K_per_cm3": 7.3e+19, "conduction_bottom_at": "zone-boundary point k = (0.5, 0, 0.5)", "distance_to_the_next_conduction_band_eV": 2.17, "hole_mass_mₑ": 1.7, "hole_masses_by_direction_mₑ": {"in the ab plane": 2.1, "along c": 1.2}, "hole_density_of_states_mass_mₑ": 4.8, "effective_density_of_valence_states_at_300_K_per_cm3": 2.6e+20, "valence_top_at": "zone-boundary point k = (0, 0.5, 1)", "distance_to_the_next_valence_band_eV": 1.42}, "structure": {"cell": {"a": 6.928, "c": 18.752}, "sites": [["Na", "3a", 0, 0, 0], ["Na", "3a", 0, 0, 0.4988], ["Hg", "3a", 0, 0, 0.6982], ["Sn", "3a", 0, 0, 0.1984], ["Cl", "9b", 0.023, 0.3458, 0.7632], ["Cl", "9b", 0.0325, 0.6663, 0.2673]], "relaxed_in": "r²SCAN+rVV10", "starting_structure": "a calculated one from the Alexandria database"}, "ground_state": {"method": "r²SCAN+rVV10", "program": "dft", "energy_above_hull_meV_per_atom": 73, "magnetic_order": "none"}, "run_times": {"this_property": ["r²SCAN+rVV10 single point with band energies (10 atoms, 50 k-points, bands at 40 k-points): 26 s on 4 vCPUs (Intel Xeon).", "r²SCAN+rVV10 single point with band energies, 4 runs (10 atoms, 50 k-points): from 16 s (bands at 280 k-points) to 26 s (bands at 320 k-points) on 16 vCPUs (Intel Xeon), summing to 93 s.", "BoltzTraP2, band interpolation and Boltzmann transport (10 atoms, 2 bands, 544 irreducible k-points): 4 s on 4 vCPUs (Intel Xeon).", "Together these used 27 vCPU-minutes."]}}